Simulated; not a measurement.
{"formula": "Ca2VO4", "space_group": "Pbam", "property": "Bader charges", "method": {"name": "r²SCAN+U (U = 1 eV on V), with Bader's analysis of the density", "program": "our DFT code", "known_error": "In our tests on over 100 crystals, our DFT code's and VASP's mean charges of an element differed by 0.01 e in the median, and by about 0.3 e at most, in perchlorates, where our DFT code's match a calculation with all the electrons."}, "notes": ["A Bader charge is not an oxidation state: in a salt it's usually smaller, and in an alloy it also counts how the atoms share the space.", "Our own script averages the atoms' charges, and gives any maximum of the density on a bond between two like atoms of a non-metal or metalloid to those atoms.", "The remaining notes are on the crystal's structure and ground state.", "r²SCAN+U can choose the wrong magnetic order, or give one to a crystal that really has none.", "A U can give moments to a compound with one d electron that really has none, as it does the metal SrVO₃, and VO₂, whose ions really pair."], "caution": "The crystal's structure or ground state is in some doubt; see the notes after the results.", "structure": {"cell": {"a": 5.657, "b": 9.229, "c": 3.188}, "sites": [["Ca", "4g", 0.0807, 0.3203, 0], ["V", "2b", 0, 0, 0.5], ["O", "4g", 0.2173, 0.0499, 0], ["O", "4h", 0.1223, 0.8149, 0.5]], "relaxed_in": "r²SCAN+U (U = 1 eV on V)", "starting_structure": "a calculated one from the Open Quantum Materials Database"}, "values": {"mean_charges_e": {"Ca": 1.56, "V": 2.2, "O": -1.33}, "mean_basin_volumes_Å3": {"Ca": 11.3, "V": 7.3, "O": 13.3}}, "ground_state": {"method": "r²SCAN+U", "program": "our DFT code", "energy_above_hull_meV_per_atom": 24, "magnetic_order": "ferromagnetic", "kind_of_order_is_decided_in_this_method": false}, "notes_on_the_results": {"notes": ["The remaining notes are on the crystal's structure and ground state.", "Another structure of this formula, one built by analogy with a form of Ca₂MnO₄, in space group I4_1/acd, lies 12 meV per atom below the crystal.", "The magnetic order is undecided, since the lowest states are too close to rank with confidence."]}, "run_times": {"this_property": ["Our DFT code, r²SCAN+U single point with Bader charges (14 atoms, 240 k-points, spin-polarised): 17 s on 16 vCPUs (AMD EPYC)."]}}